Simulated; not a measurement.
{"material": "amorphous Al₅₉Hf₄₁ oxide", "nominal_atomic_percent": {"Al": 21.81, "Hf": 15.16, "O": 63.03}, "how_its_cells_were_made": "The learned potential PET-MAD-S 1.6 cooled 6 melts of about 100 atoms (starting temperature 3600 to 4500 K) at 80 to 99 K/ps, with its pressure corrected to DFT's, to 45% of their starting temperature, and then to 300 K in a few ps. VASP, in r²SCAN+rVV10 without spin, then relaxed each glass's atoms and volume at 0 K. Springs kept the hot anions from pairing. So fast a quench leaves more disorder than a real glass has, and the composition may really crystallise or unmix.", "cells": 6, "density": {"method": "The volume that VASP's r²SCAN+rVV10 gave after the learned potential's quench.", "known_error": "It was 4% from the measured density (root mean square) in 45 oxide glasses and dense films.", "g_per_cm3": 6.31}, "thermal_conductivity": {"method": "Calculated by the harmonic theory of Allen and Feldman, in r²SCAN+rVV10 without spin, by our plane-wave PAW DFT code. That relaxed each cell's atoms again at its volume, to 0.003 eV/Å, and found its force constants by perturbation theory, at 500 eV and Γ. They were interpolated to 4×4×4 wavevectors, with the long-ranged forces of the Born charges. A mode's diffusivity sums its couplings to the others by the heat flux, and we gave that sum's delta function a Gaussian's standard deviation of 1.3 to 1.4 meV, which is four spacings of the lower half of the modes. The modes have Bose–Einstein statistics, and the structure is frozen at every temperature. Anharmonicity, the long free paths of sound waves, any electrons' heat and a film's interfaces are left out.", "known_error": "It usually reads low, and it failed its check on films. For about 55 bulk oxide glasses at room temperature, it gave a median 0.8 of the measured value, and 0.65 to 1.1 for eight in ten. About a quarter of those were measured as diffusivities, which we multiplied by our own heat capacities. For 19 oxide and nitride films the median was 0.8 too, but that range was 0.5 to 1.6, and it predicted the changes between one laboratory's films no better than assuming none. In–Zn and In–Ga–Zn oxides read 0.45 to 0.75, and no oxide of Hf or Zr could be checked. Other temperatures are nearly unchecked, and the cold values can be much lower still, as Si₃N₄'s was at 100 K.", "numerical_tests": "In tests on three to fourteen oxide cells each, other k-points, a higher cutoff or HSE06 moved the value at 300 K by under 2%. Twice the atoms moved Al₂O₃'s by 2%, and SiO₂'s by −1 ± 8%. VASP's force constants, with our own sum, agreed within 3% in two cells.", "cautions": ["Some of these results are doubtful; see the notes after them."], "at_300_k_w_per_m_k": 0.964, "its_standard_error_over_the_cells": 0.02, "by_cell_at_300_k_w_per_m_k": {"1": 0.967, "2": 0.919, "3": 0.942, "4": 0.953, "5": 1.04, "6": 0.962}, "thermal_diffusivity_at_300_k_mm2_per_s": 0.379, "by_temperature_w_per_m_k": {"100 K": 0.382, "150 K": 0.583, "200 K": 0.747, "250 K": 0.871, "300 K": 0.964, "400 K": 1.08, "500 K": 1.15, "600 K": 1.2}, "notes_on_the_results": {"cautions": ["In cell 1, some interpolated modes away from Γ are imaginary, and are left out.", "In cell 1, halving or doubling the Gaussian changes the value at 100 K by 12%."]}}, "minimum_thermal_conductivity": {"method": "Cahill and Pohl's formula, for comparison, with the speeds of sound from Voigt's averages of VASP's r²SCAN+rVV10 elastic constants. For those a learned potential proposed how the ions follow a strain.", "known_error": "For about 75 oxides and nitrides, the value at 300 K was a median 1.0 times the measured one, and 0.7 to 1.6 for eight in ten. Such cells' Young's moduli average about a fifth under the measured ones, so the speeds are probably a tenth low.", "longitudinal_and_transverse_speeds_km_per_s": [5.96, 3.18], "at_300_k_w_per_m_k": 1.2, "at_high_temperature_w_per_m_k": 1.4}, "thermodynamics": {"method": "Our harmonic sums over the same r²SCAN+rVV10 modes of our DFT code, at constant volume.", "known_error": "They weren't checked against measurements. They leave out anharmonicity, expansion, the glass transition and the configurational entropy.", "heat_capacity_j_per_g_k": {"100 K": 0.138, "150 K": 0.224, "200 K": 0.299, "250 K": 0.358, "300 K": 0.403, "400 K": 0.463, "500 K": 0.499, "600 K": 0.521}, "vibrational_entropy_at_300_k_j_per_k_and_mole_of_atoms": 16.1, "zero_point_energy_mev_per_atom": 80.6}, "vibrations": {"method": "Our sums over the same harmonic r²SCAN+rVV10 modes and Allen–Feldman diffusivities of our DFT code, with the cells pooled. A participation ratio is 1 where all atoms share a mode's energy equally.", "known_error": "They weren't checked against measurements. In four cells of various glasses, VASP's wavenumbers agreed within about 5 cm⁻¹ (root mean square). So small a cell describes the lowest band poorly, and overstates a localised mode's participation ratio.", "columns": ["per cent of the modes", "their mean diffusivity in mm²/s", "per cent of the conductivity at 300 K", "their mean participation ratio at Γ", "per cent of the infrared intensity at Γ, by the Born charges of every cell"], "by_wavenumber_per_cm": {"0 to 100": [5.9, 0.629, 14.0, 0.15, 0.6], "100 to 200": [13.6, 0.377, 18.7, 0.26, 3.5], "200 to 300": [14.0, 0.376, 17.7, 0.43, 10.1], "300 to 400": [14.3, 0.398, 17.2, 0.43, 14.8], "400 to 500": [13.8, 0.372, 13.4, 0.41, 17.3], "500 to 600": [12.3, 0.319, 8.7, 0.37, 20.4], "600 to 700": [10.0, 0.287, 5.2, 0.32, 16.0], "700 to 800": [8.5, 0.275, 3.4, 0.28, 9.6], "800 to 900": [6.0, 0.235, 1.6, 0.16, 5.9], "900 to 1000": [1.4, 0.118, 0.1, 0.05, 1.5], "1000 to 1100": [0.2, 0.029, 0.0, 0.03, 0.3]}}, "dielectric_response": {"method": "Perturbation theory in r²SCAN+rVV10 by our DFT code, on a shifted 2×2×2 mesh, with the ions' part from the harmonic modes at Γ. One soft mode can dominate that part in a cell, so these are medians over every cell.", "known_error": "These weren't themselves checked against measurements. In 356 oxide cells both constants were a median 2% above those of a method in VASP, whose static constant erred by about 25% against measured oxides. That one was 1.6 to 1.8 times too high for five of nine films with much La or Zr, and only 0.4 to 0.6 of the four highest measured constants, those of Nb₂O₅, SrTa₂O₆, LaLuO₃ and a bismuth borate.", "electronic_dielectric_constant": 3.56, "static_dielectric_constant": 13.6, "mean_born_charges_e": {"Al": 2.93, "Hf": 4.76, "O": -2.16}}, "run_times": ["r²SCAN+rVV10 relaxation, perturbation theory with a field and Allen–Feldman sums in our DFT code, 6 runs (100 to 103 atoms): 484 to 543 s each on 16 vCPUs (AMD EPYC)."]}